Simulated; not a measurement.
{"formula": "CuGa5Te8", "space_group": "P-42m", "property": "band gap", "method": {"name": "HSE06, without phonons or spin–orbit coupling, but for the values that name the coupling", "program": "dft", "known_error": "In our tests on 80 compounds of Cu or Ag, HSE06 missed the measured gap by 0.35 eV on average, and was usually too narrow."}, "notes": ["The change that spin–orbit coupling makes to the gap is from HSE06 made self-consistent with it."], "caution": "The crystal's structure or ground state is in some doubt; see the notes after the results.", "structure": {"cell": {"a": 5.9, "c": 11.951}, "sites": [["Cu", "1a", 0, 0, 0], ["Ga", "1b", 0.5, 0.5, 0.5], ["Ga", "4m", 0, 0.5, 0.2437], ["Te", "4n", 0.2311, 0.2311, 0.3838], ["Te", "4n", 0.261, 0.261, 0.8867]], "relaxed_in": "r²SCAN+rVV10", "starting_structure": "a calculated one from the Materials Project"}, "values": {"band_gap_eV": 1.0, "gap_type": "direct", "valence_top_at": "Γ", "conduction_bottom_at": "Γ", "least_direct_gap_eV": 1.0, "band_gap_with_spin_orbit_eV": 0.76, "least_direct_gap_with_spin_orbit_eV": 0.76}, "ground_state": {"method": "r²SCAN+rVV10", "program": "dft", "energy_above_hull_meV_per_atom": 7, "band_gap_eV": 0.55, "band_gap_with_spin_orbit_eV": 0.36, "magnetic_order": "none"}, "notes_on_the_results": {"notes": ["The remaining notes are on the crystal's structure and ground state.", "The crystal lies 7 meV per atom above another structure of this formula, one built by analogy with a form of CuIn₅Te₈, in space group C2."]}, "run_times": {"this_property": ["HSE06 single point with band energies, 2 runs (14 atoms): 15 s (8 k-points, bands at 1 k-point) and 31 s (75 k-points, bands at 5 k-points) on 16 vCPUs.", "HSE06 single point (14 atoms, 75 k-points): 90 s on 16 vCPUs (AMD EPYC).", "HSE06+SOC single point with band energies (14 atoms, 8 k-points, bands at 1 k-point): 96 s on 32 vCPUs (Intel Xeon).", "Together these used 87 vCPU-minutes."]}}